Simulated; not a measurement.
{"material": "amorphous Al₇₃Si₁₆Zr₁₁ oxide", "family": "silicate glasses and oxynitrides", "design": {"base": "Al", "second": "Zr", "second_percent": 11, "third": "Si", "third_percent": 16, "fourth": null, "fourth_percent": 0, "nitrogen": 0}, "nominal_atomic_percent": {"Al": 27.7, "O": 62.05, "Si": 6.07, "Zr": 4.17}, "method": "The learned potential PET-MAD-S 1.6 cooled 6 melts of about 101 atoms (starting temperature 3200 to 3500 K) at 70 to 76 K/ps, with its pressure corrected to DFT's, to 45% of their starting temperature, and then to 300 K in a few ps. r²SCAN+rVV10 then relaxed each glass's atoms and volume at 0 K. Springs kept the hot anions from pairing. So fast a quench leaves more disorder than a real glass has, and the composition may really crystallise or unmix. VASP then calculated the cells in r²SCAN+rVV10 at one k-point, without spin. A learned potential proposes how the ions follow a strain or a field, and directions in which it slides are pinned. That can leave one cell's modulus a fifth too high. The moduli are Voigt's averages, an upper bound. Neighbours are counted within 1.32 times the cation's usual distance to its three nearest anions, and their means are over the cations. The mean bond length averages each kind of bond's median. The formation energy is from the elements' crystals and molecules, with no correction. The electrons' responses are plain r²SCAN's. The spectrum is of independent electrons on a finer mesh, with the empty bands raised by HSE06's shift. Tauc's line is fitted where α is 30,000 to 200,000 per cm, and no gap is given where it ends well below the cells' lowest transitions. The index is at 633 nm, from ε∞ in a finite field, with that spectrum's dispersion.", "check_against_measurements": {"summary": "Against measurements on dense films and bulk glasses of oxides and oxynitrides, this method's mean error, and its root-mean-square error in a change, were: density 1% low and 5% (45 cases); Young's modulus 18% low and 21% (29 cases); index 1% high and 3% (34 cases); dielectric constant κ 3% low and 37% (76 cases); Tauc gap 13% low and 23% (31 cases, and 1 with no value). Over amorphous materials of all sorts, they were 1% high and 2% for 50 bond lengths, and 1% high and 13% for 53 coordination numbers. No formation energy or thermal conductivity was compared.", "properties": {"density": {"bar": "met", "least_change_taken_as_resolved": "12%"}, "Young's modulus": {"bar": "missed, with an error in a change of 21% (23% among films), against a bar of 11% and 64% for predicting no change", "least_change_taken_as_resolved": "26%"}, "refractive index": {"bar": "missed, with an error in a change of 4.1% among films, against a bar of 3.5% and 19% for predicting no change", "least_change_taken_as_resolved": "7%"}, "dielectric constant κ": {"bar": "missed, with an error in a change of 37% (45% among films), against a bar of 15% and 90% for predicting no change", "least_change_taken_as_resolved": "45%"}, "Tauc gap": {"bar": "missed, with an error in a change of 23%, against a bar of 9% and 39% for predicting no change", "least_change_taken_as_resolved": "26%"}, "mean bond length": {"bar": "missed, with an error in a change of 2.7% among films, against a bar of 2% and 22% for predicting no change", "least_change_taken_as_resolved": "4%"}, "mean coordination number": {"bar": "missed, with an error in a change of 13% (15% among films), against a bar of 10% and 69% for predicting no change", "least_change_taken_as_resolved": "17%"}}}, "density_g_per_cm3": {"mean": 3.267, "standard_error": 0.061, "cells": 6}, "youngs_modulus_gpa": {"mean": 130.67, "standard_error": 7.062, "cells": 6}, "refractive_index": {"mean": 1.702, "standard_error": 0.016, "cells": 4}, "static_dielectric_constant": {"mean": 8.752, "standard_error": 0.555, "cells": 4}, "tauc_gap_ev": {"mean": 5.843, "standard_error": 0.135, "cells": 4}, "mean_coordination": {"mean": 4.652, "standard_error": 0.037, "cells": 6}, "mean_bond_length_angstrom": {"mean": 1.825, "standard_error": 0.002, "cells": 6}, "formation_energy_ev_per_atom": {"mean": -3.208, "standard_error": 0.006, "cells": 6}, "neighbours": {"Al": {"O": {"number": 4.583, "median_distance_angstrom": 1.806}}, "O": {"Al": {"number": 2.048, "median_distance_angstrom": 1.806}, "Si": {"number": 0.394, "median_distance_angstrom": 1.628}, "Zr": {"number": 0.404, "median_distance_angstrom": 2.111}}, "Si": {"O": {"number": 4.0, "median_distance_angstrom": 1.628}}, "Zr": {"O": {"number": 6.08, "median_distance_angstrom": 2.111}}}, "spectrum": {"note": "Near and below the gap it includes the defect states that so fast a quench leaves.", "photon_energy_ev": [4.8, 5.3, 5.8, 6.3, 6.8, 7.3, 7.8, 8.3, 8.8], "epsilon_2": [0.0, 0.002, 0.026, 0.151, 0.46, 0.975, 1.377, 1.497, 1.659]}, "notes_on_the_results": {"remarks": ["HSE06's highest filled and lowest empty levels at Γ, which may be a defect's, lie 4.99, 5.88, 5.15, 5.33 eV apart in the cells. It puts the six levels on each side of the gap 1.22 eV further apart, on average, than r²SCAN does.", "Tauc's line is fitted to the cells' mean r²SCAN spectrum of independent electrons, raised by that much, where α is 30,000 to 200,000 cm⁻¹. α first reaches 10,000 cm⁻¹ at 6.00 eV and 100,000 cm⁻¹ at 6.95 eV.", "The cells' own indices are 1.729, 1.703, 1.655, 1.720, and those cells' mean density is 3.293 g/cm³."]}, "run_times": ["melt and quench on the learned potential PET-MAD-S 1.6, 6 runs (100 to 103 atoms): 4,053 to 4,191 s each on 4 vCPUs (AMD EPYC).", "r²SCAN+rVV10 relaxation in VASP, 6 runs (100 to 103 atoms): 223 to 374 s each on 16 vCPUs (AMD EPYC, Intel Xeon).", "r²SCAN response to a field in VASP, 4 runs (100 to 103 atoms): 814 to 1,077 s each on 16 vCPUs (AMD EPYC, Intel Xeon).", "r²SCAN+rVV10 force constants in VASP, 4 runs (100 to 103 atoms): 515 to 651 s each on 16 vCPUs (AMD EPYC).", "r²SCAN+rVV10 elastic constants in VASP, 6 runs (100 to 103 atoms): 518 to 1,221 s each on 16 vCPUs (AMD EPYC, Intel Xeon).", "HSE06 levels in VASP, 4 runs (100 to 103 atoms): 98 to 170 s each on 16 vCPUs (AMD EPYC).", "r²SCAN optical spectrum in VASP, 4 runs (100 to 103 atoms): 366 to 879 s each on 16 vCPUs (AMD EPYC, Intel Xeon)."]}